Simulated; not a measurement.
{"material": "amorphous TiO₂", "defect": "Cr in place of Ti", "method": "These results are calculated by density functional theory, in the hybrid HSE06 unless a key names another functional. The film is modelled by 6 periodic cells, with no surface, which were chosen from 8 for a low energy and a wide gap. First the learned potential PET-MAD-S 1.6 quenched them from the melt at about 50 K/ps, with springs to keep hot anions from pairing. r²SCAN then aged each by keeping whichever of over 100 local disturbances lowered it, and r²SCAN+rVV10 relaxed it to zero stress. Plain r²SCAN then relaxed its atoms once more. Each site is a random Ti atom of a cell. The film only relaxes about the defect, and isn't melted or annealed with it, so an impurity that was there during growth may be bonded otherwise. Our plane-wave PAW DFT code relaxed each charge at fixed volume and spin, first in r²SCAN (500 eV) from distorted starts and from the neighbouring charges' structures, and then in HSE06 (450 eV) from the best of those, at Γ. Spin–orbit coupling and zero-point motion are left out. Charged cells have Kumagai and Oba's correction, and vertical levels that of Gake et al., both in our own code, with the film's dielectric constants from perturbation theory in r²SCAN, at Γ in one to three of its cells.", "known_error": "In our tests, mostly on vacancies, H and main-group guests in oxides and nitrides, a site's thermodynamic level in HSE06 moved by 0.05 eV in VASP at the same structures (root mean square), by 0.2 in a cell four times as large, and by 0.2 with 60% more starts, which moved a mean of six sites by 0.1. Most hardly moved, and a few by 1 eV or more. Those starts moved HSE06's vertical levels by 0.4 eV, and formation energies in both HSE06 and r²SCAN by 0.2, apart from two sites in Si₃N₄. Where we compared them, HSE06's gaps of such cells lay from about 1.5 eV under measured ones (SiO₂ and AlN) to about 1 over (Nb₂O₅), so whether a level near an edge is in a real film's gap isn't settled.", "check_against_measurements": "In HSE06, eleven vertical levels in amorphous oxides were 0.9 eV from measured absorption, photoemission and detrapping energies (root mean square), which misses our bar of 0.6, though an absorption also has the attraction that these leave out. The error in a change was 1.2 eV, against 2.1 for predicting none. HSE06's thermodynamic levels in two silicate glasses failed against redox potentials in melts: under 80% of pairs were in order, and changes were worse than predicting none. A melt compensates each charge and these cells don't, and the errors follow the defect's charge, by about 1 eV for each unit.", "definitions": "A level is the Fermi level at which two relaxed charges are equal in energy, whatever barrier lies between them. A vertical level keeps the atoms of its first charge, and has no attraction between electron and hole. Each method's edges are its own highest filled and lowest empty levels of the same cell with nothing added. They can be tail states, and they and the film's own traps can lie on the miscoordinated atoms that a fast quench leaves. U is the level at which a charge gains an electron less that at which it loses one. It is given only at sites where every carrier is on or beside the defect, and the spin on the Cr changes in both steps with no bond between anions made or broken, so its mean needn't be the difference of the mean levels. A carrier counts as spread if under about half of it lies in a sphere of 15 atoms' volume. So small a cell can't hold a shallow, hydrogen-like state. A state with no unpaired electron is spin-restricted. Each method has its own state of each charge, which is the lowest that it found, except that one with a spread carrier has to be 0.7 eV lower to count, and one with a carrier trapped elsewhere 0.5 eV. Charges that weren't tried can be lower, as the film itself can trap further carriers. A bond is any contact within 0.45 Å of the covalent radii's sum that no third atom bridges at over 80°. Formation energies have the Fermi level at the method's own valence edge, and exchange atoms with bcc Cr and ω-Ti. They leave out what the glass itself gained, where undoing the defect shows a gain. If the Cr held all the change, its formal valence would be the charge plus 4. An atom's spin or share is that in its Voronoi cell.", "charges_tried": ["+2", "+1", "0", "−1", "−2"], "site": "6 of 6", "place_angstrom": [7.78, 0.33, 3.63], "bonds_of_the_Ti_that_was_there_in_r2scan": "O at 1.82, O at 1.84, O at 1.86, O at 2.05, O at 2.10, O at 2.21 Å", "the_host_cells_atoms_by_number_of_bonds_in_r2scan": {"O": {"2": 15, "3": 45, "4": 12}, "Ti": {"5": 8, "6": 23, "7": 5}}, "structure_before_relaxing_made_from_the_r2scan_host": {"lattice_angstrom": [[10.582, -0.169, -0.152], [-0.168, 10.951, 0.12], [-0.153, 0.122, 10.548]], "positions_angstrom": {"O1": [-0.01, 3.15, 8.22], "O2": [9.37, 5.27, 8.88], "O3": [4.66, -0.02, 1.69], "O4": [3.52, 3.83, 6.7], "O5": [1.16, 2.45, 2.52], "O6": [7.96, 3.39, 7.78], "O7": [9.93, 7.89, 6.51], "O8": [0.43, 7.26, 8.75], "O9": [1.83, 9.92, 9.15], "O10": [1.32, 9.81, 6.56], "O11": [4.61, 10.17, 10.16], "O12": [5.74, 5.97, 4.16], "O13": [5.62, 3.78, 8.56], "O14": [8.03, 3.57, 0.27], "O15": [0.67, 0.61, 4.63], "O16": [9.16, 1.46, 3.09], "O17": [7.42, 1.65, 5.21], "O18": [1.47, 5.74, 0.22], "O19": [4.72, 2.76, 0.78], "O20": [10.18, -0.33, 0.87], "O21": [1.76, 2.77, 5.14], "O22": [5.36, 8.09, 8.54], "O23": [0.26, 4.29, 3.61], "O24": [9.64, 9.71, 8.53], "O25": [5.68, 10.99, 4.35], "O26": [4.63, 3.5, 3.89], "O27": [6.1, 4.71, 1.46], "O28": [6.47, 1.17, 0.17], "O29": [2.71, 4.11, 1.88], "O30": [10.23, 8.82, 3.35], "O31": [8.55, 1.42, 9.38], "O32": [7.33, 10.29, 2.22], "O33": [3.77, 10.02, 7.43], "O34": [6.11, 7.77, 0.71], "O35": [7.59, 6.44, 2.45], "O36": [2.42, 8.8, 2.45], "O37": [0.41, 1.0, 9.59], "O38": [1.6, 11.02, 2.26], "O39": [7.51, 7.66, 5.13], "O40": [1.88, 4.78, 8.23], "O41": [8.64, 7.13, 0.03], "O42": [3.81, 5.35, 9.89], "O43": [2.73, 7.62, 7.74], "O44": [9.64, 6.5, 4.27], "O45": [8.19, 5.31, 6.35], "O46": [0.36, 5.3, 6.32], "O47": [4.0, 1.53, 8.75], "O48": [7.36, 9.68, 10.12], "O49": [9.75, 5.23, 1.09], "O50": [1.84, 1.57, 7.21], "O51": [6.51, 9.68, 6.74], "O52": [2.88, 5.04, 4.55], "O53": [3.11, 10.13, 4.9], "O54": [6.7, 5.86, 9.69], "O55": [5.56, 5.92, 6.8], "O56": [6.58, 1.99, 2.82], "O57": [8.51, 10.13, 4.84], "O58": [3.34, 1.38, 3.77], "O59": [4.65, 8.32, 5.73], "O60": [1.79, 7.45, 5.09], "O61": [7.66, 7.31, 7.89], "O62": [5.93, 3.48, 5.94], "O63": [0.57, 8.12, 0.8], "O64": [5.29, 8.68, 2.81], "O65": [2.96, 7.82, 10.3], "O66": [0.15, 3.09, 0.41], "O67": [2.66, 1.29, 0.13], "O68": [7.97, 4.11, 4.16], "O69": [9.87, 2.75, 5.64], "O70": [4.68, 1.25, 6.09], "O71": [1.31, 6.26, 2.64], "O72": [4.0, 6.35, 1.9], "Ti73": [6.78, 5.05, 8.0], "Ti74": [7.83, 5.43, 0.76], "Ti75": [2.17, 0.76, 5.47], "Ti76": [6.95, 7.91, 9.56], "Ti77": [10.16, 6.58, 10.28], "Ti78": [2.37, 7.3, 1.41], "Ti79": [5.65, 1.98, 4.56], "Ti80": [6.58, 2.72, 1.18], "Ti81": [0.74, 4.36, 1.75], "Ti82": [4.63, 4.91, 5.28], "Ti83": [11.09, 9.3, 1.92], "Ti84": [7.84, 5.87, 4.22], "Ti85": [0.95, 1.36, 0.87], "Ti86": [4.27, 4.63, 0.94], "Ti87": [-0.04, 2.32, 4.13], "Ti88": [3.79, 9.01, 8.99], "Ti89": [0.86, 6.01, 4.39], "Ti90": [5.02, 10.27, 5.98], "Ti91": [4.69, 2.73, 7.41], "Ti92": [8.13, 3.26, 5.85], "Ti93": [9.2, 3.14, 9.23], "Ti94": [3.24, 10.59, 3.04], "Ti95": [9.7, 6.07, 7.18], "Ti96": [6.29, 7.83, 6.63], "Ti97": [2.78, 3.29, 3.62], "Ti98": [9.21, 8.47, 4.88], "Ti99": [4.68, 1.02, -0.04], "Ti100": [2.35, 6.23, 9.11], "Ti101": [1.21, 3.59, 6.98], "Ti102": [0.48, 9.05, 8.02], "Ti103": [9.09, -0.21, 9.76], "Ti104": [2.06, 0.79, 8.9], "Ti105": [2.75, 8.54, 6.1], "Ti106": [5.65, 6.99, 2.47], "Ti107": [5.99, 9.63, 1.24], "Cr108": [7.78, 0.33, 3.63]}}, "gap_in_hse06_ev": 4.19, "gap_in_r2scan_ev": 2.93, "levels": [{"charges": "+2/+1", "above_valence_edge_in_hse06_ev": 1.34, "below_conduction_edge_in_hse06_ev": 2.85, "above_valence_edge_in_r2scan_ev": 1.1}, {"charges": "+1/0", "above_valence_edge_in_hse06_ev": 1.77, "below_conduction_edge_in_hse06_ev": 2.41, "above_valence_edge_in_r2scan_ev": 1.41}, {"charges": "0/−1", "above_valence_edge_in_hse06_ev": 1.94, "below_conduction_edge_in_hse06_ev": 2.25, "above_valence_edge_in_r2scan_ev": 1.58}, {"charges": "−1/−2", "above_valence_edge_in_hse06_ev": 3.89, "below_conduction_edge_in_hse06_ev": 0.29, "above_valence_edge_in_r2scan_ev": 2.91, "notes_on_hse06": ["Here the spin changes on the atoms beside the Cr, and hardly on the Cr itself."]}], "vertical_levels": [{"from_charge": "+2", "to_charge": "+1", "above_valence_edge_in_hse06_ev": 2.55, "below_conduction_edge_in_hse06_ev": 1.63}, {"from_charge": "+1", "to_charge": "+2", "above_valence_edge_in_hse06_ev": 0.13, "below_conduction_edge_in_hse06_ev": 4.06}, {"from_charge": "+1", "to_charge": "0", "above_valence_edge_in_hse06_ev": 3.07, "below_conduction_edge_in_hse06_ev": 1.12}, {"from_charge": "0", "to_charge": "+1", "above_valence_edge_in_hse06_ev": 0.45, "below_conduction_edge_in_hse06_ev": 3.73}, {"from_charge": "0", "to_charge": "−1", "above_valence_edge_in_hse06_ev": 3.13, "below_conduction_edge_in_hse06_ev": 1.06}, {"from_charge": "−1", "to_charge": "0", "above_valence_edge_in_hse06_ev": 0.95, "below_conduction_edge_in_hse06_ev": 3.23}, {"from_charge": "−2", "to_charge": "−1", "above_valence_edge_in_hse06_ev": 3.03, "below_conduction_edge_in_hse06_ev": 1.16}], "u_by_charge_in_hse06_ev": {"+1": 0.43, "0": 0.17}, "states_in_hse06": [{"charge": "+2", "unpaired_electrons": 0, "lowest_of_the_charges_tried_at_fermi_levels": "below 1.34 eV", "formation_energy_in_r2scan_ev": 1.51, "correction_included_in_hse06_ev": 0.11, "bonds_of_the_added_Cr": "O at 1.57, O at 1.62, O at 1.69, O at 1.91, O at 2.09, O at 2.32 Å", "unpaired_electrons_tried_in_either_method": [0, 2], "starts": {"HSE06": 1, "r²SCAN": 12}, "largest_force_ev_per_angstrom": 0.036, "relaxed_positions_of_atoms_that_moved_over_0.15_angstrom": {"O16": [9.04, 1.36, 3.23], "O32": [7.32, 10.48, 2.37], "O57": [8.33, 10.2, 4.69], "Ti89": [1.11, 5.92, 4.41], "Ti98": [9.31, 8.19, 4.85]}}, {"charge": "+1", "unpaired_electrons": 1, "carriers": "on or beside the defect", "lowest_of_the_charges_tried_at_fermi_levels": "above 1.34 eV and below 1.77 eV", "formation_energy_in_r2scan_ev": 2.61, "correction_included_in_hse06_ev": 0.02, "bonds_of_the_added_Cr": "O at 1.56, O at 1.81, O at 1.81, O at 1.92, O at 1.95, O at 2.32 Å", "atoms_with_most_spin": [{"atom": "Cr108", "spin": 1.07}, {"atom": "O57", "spin": -0.17, "from_the_added_atom_angstrom": 1.6, "bonds": "Cr at 1.56, Ti at 2.23 Å"}], "unpaired_electrons_tried_in_either_method": [1], "starts": {"HSE06": 1, "r²SCAN": 7}, "largest_force_ev_per_angstrom": 0.023, "relaxed_positions_of_atoms_that_moved_over_0.15_angstrom": {"O32": [7.28, 10.45, 2.29], "O57": [8.34, 10.18, 4.68], "Ti89": [1.12, 5.92, 4.4], "Ti98": [9.32, 8.18, 4.84]}}, {"charge": "0", "unpaired_electrons": 2, "carriers": "on or beside the defect", "lowest_of_the_charges_tried_at_fermi_levels": "above 1.77 eV and below 1.94 eV", "formation_energy_in_r2scan_ev": 4.02, "bonds_of_the_added_Cr": "O at 1.73, O at 1.80, O at 1.90, O at 1.93, O at 2.02, O at 2.16 Å", "atoms_with_most_spin": [{"atom": "Cr108", "spin": 1.91}], "unpaired_electrons_tried_in_either_method": [0, 2], "starts": {"HSE06": 1, "r²SCAN": 9}, "largest_force_ev_per_angstrom": 0.031}, {"charge": "−1", "unpaired_electrons": 3, "carriers": "on or beside the defect", "lowest_of_the_charges_tried_at_fermi_levels": "above 1.94 eV and below 3.89 eV", "formation_energy_in_r2scan_ev": 5.6, "correction_included_in_hse06_ev": 0.06, "bonds_of_the_added_Cr": "O at 1.91, O at 1.93, O at 1.94, O at 2.01, O at 2.01, O at 2.04 Å", "atoms_with_most_spin": [{"atom": "Cr108", "spin": 2.74}], "unpaired_electrons_tried_in_either_method": [1, 3], "starts": {"HSE06": 1, "r²SCAN": 9}, "largest_force_ev_per_angstrom": 0.039}, {"charge": "−2", "unpaired_electrons": 2, "carriers": "on or beside the defect", "lowest_of_the_charges_tried_at_fermi_levels": "above 3.89 eV", "formation_energy_in_r2scan_ev": 8.51, "correction_included_in_hse06_ev": 0.18, "bonds_of_the_added_Cr": "O at 1.92, O at 1.95, O at 1.96, O at 1.99, O at 2.01, O at 2.02 Å", "atoms_with_most_spin": [{"atom": "Cr108", "spin": 2.72}, {"atom": "Ti79", "spin": -0.76, "from_the_added_atom_angstrom": 2.6, "bonds": "O at 1.99, O at 2.00, O at 2.01, O at 2.03, O at 2.07, O at 2.13, O at 2.50 Å"}], "other_minima": [{"uncorrected_energy_over_this_in_hse06_ev": -0.37, "unpaired_electrons": 4, "carriers": "some trapped elsewhere in the film"}, {"uncorrected_energy_over_this_in_hse06_ev": -0.37, "unpaired_electrons": 2, "carriers": "some trapped elsewhere in the film"}, {"uncorrected_energy_over_this_in_hse06_ev": 0.1, "unpaired_electrons": 4, "carriers": "some trapped elsewhere in the film"}], "unpaired_electrons_tried_in_either_method": [0, 2, 4], "starts": {"HSE06": 4, "r²SCAN": 12}, "largest_force_ev_per_angstrom": 0.038, "relaxed_positions_of_atoms_that_moved_over_0.15_angstrom": {"Cr108": [7.66, 0.49, 3.64]}}]}